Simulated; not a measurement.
{"formula": "C14H10CuN2O11Sr", "space_group": "P-1", "property": "Bader charges", "method": {"name": "r²SCAN+rVV10, with Bader's analysis of the density", "program": "our DFT code", "known_error": "In our tests on over 100 crystals, our DFT code's and VASP's mean charges of an element differed by 0.01 e in the median, and by about 0.3 e at most, in perchlorates, where our DFT code's match a calculation with all the electrons."}, "notes": ["Sites are numbered by element in the order of the structure's list, and are given only where an element's atoms differ by 0.05 e or more.", "A Bader charge is not an oxidation state: in a salt it's usually smaller, and in an alloy it also counts how the atoms share the space.", "Our own script averages the atoms' charges, and gives any maximum of the density on a bond between two like atoms of a non-metal or metalloid to those atoms.", "The remaining notes are on the crystal's structure and ground state.", "r²SCAN binds monovalent Cu in oxides too weakly against divalent Cu and the metal, by about 0.1 eV for each Cu atom in our test against measurement. So it makes Cu₂O unstable against CuO and Cu, though the real one is stable.", "Without a U, the gap in r²SCAN+rVV10 of a compound with moments on an open d shell can be several times too narrow.", "r²SCAN+rVV10 can choose the wrong magnetic order, or give one to a crystal that really has none."], "structure": {"cell": {"a": 9.048, "b": 9.585, "c": 10.177, "alpha": 107.39, "beta": 91.42, "gamma": 116.31}, "sites": [["Sr", "2i", 0.0841, 0.3993, 0.1186], ["Cu", "2i", 0.3298, 0.1754, 0.8084], ["C", "2i", 0.0149, 0.7606, 0.1934], ["C", "2i", 0.086, 0.7819, 0.4426], ["C", "2i", 0.0923, 0.8588, 0.3448], ["C", "2i", 0.1493, 0.8263, 0.7034], ["C", "2i", 0.1532, 0.8831, 0.5811], ["C", "2i", 0.1643, 0.0302, 0.3874], ["C", "2i", 0.2291, 0.123, 0.5278], ["C", "2i", 0.2945, 0.3022, 0.5901], ["C", "2i", 0.2964, 0.3968, 0.5095], ["C", "2i", 0.3525, 0.5652, 0.5743], ["C", "2i", 0.3633, 0.6736, 0.4886], ["C", "2i", 0.3937, 0.5282, 0.7937], ["C", "2i", 0.4033, 0.6316, 0.7189], ["C", "2i", 0.441, 0.5993, 0.9509], ["O", "2i", 0.0018, 0.3835, 0.8554], ["O", "2i", 0.0299, 0.1716, 0.8765], ["O", "2i", 0.0719, 0.6767, 0.6864], ["O", "2i", 0.156, 0.1708, 0.1443], ["O", "2i", 0.225, 0.944, 0.8214], ["O", "2i", 0.2431, 0.7721, 0.9836], ["O", "2i", 0.3018, 0.6017, 0.3587], ["O", "2i", 0.352, 0.5281, 0.0242], ["O", "2i", 0.4206, 0.2648, 0.0027], ["O", "2i", 0.4355, 0.8265, 0.5516], ["O", "2i", 0.4327, 0.8541, 0.248], ["N", "2i", 0.2228, 0.0474, 0.6194], ["N", "2i", 0.3416, 0.3658, 0.7312], ["H", "2i", 0.029, 0.6484, 0.4135], ["H", "2i", 0.0819, 0.052, 0.1188], ["H", "2i", 0.1684, 0.0898, 0.3118], ["H", "2i", 0.2481, 0.1833, 0.0927], ["H", "2i", 0.2553, 0.3411, 0.3969], ["H", "2i", 0.2745, 0.8648, 0.9504], ["H", "2i", 0.3101, 0.8119, 0.0762], ["H", "2i", 0.3813, 0.7715, 0.2944], ["H", "2i", 0.4473, 0.7623, 0.7744], ["H", "2i", 0.4712, 0.9621, 0.3214]], "relaxed_in": "r²SCAN+rVV10", "starting_structure": "a measured one from the Crystallography Open Database"}, "values": {"mean_charges_e": {"Sr": 1.72, "Cu": 1.21, "C": 0.66, "O": -1.26, "N": -1.31, "H": 0.43}, "charges_of_unlike_sites_e": {"C1": 1.76, "C2": 0.02, "C3": -0.01, "C4": 1.75, "C5": 0.55, "C6": 0.0, "C7": 0.56, "C8": 0.52, "C9": -0.01, "C10": 0.01, "C11": 1.77, "C12": 0.56, "C13": 0.02, "C14": 1.79, "O1": -1.3, "O2": -1.28, "O3": -1.26, "O4": -1.26, "O5": -1.21, "O6": -1.26, "O7": -1.29, "O8": -1.28, "O9": -1.22, "O10": -1.27, "O11": -1.25, "N1": -1.34, "N2": -1.28, "H1": 0.14, "H2": 0.63, "H3": 0.14, "H4": 0.63, "H5": 0.12, "H6": 0.62, "H7": 0.63, "H8": 0.63, "H9": 0.12, "H10": 0.64}, "mean_basin_volumes_Å3": {"Sr": 16.9, "Cu": 10.2, "C": 7.6, "O": 16.1, "N": 11.7, "H": 3.3}}, "ground_state": {"method": "r²SCAN+rVV10", "program": "our DFT code", "energy_above_hull_meV_per_atom": 158, "magnetic_order": "antiferromagnetic"}, "run_times": {"this_property": ["Our DFT code, r²SCAN+rVV10 single point with Bader charges (78 atoms, 60 k-points, spin-polarised): 6.9 min on 16 vCPUs (AMD EPYC)."]}}